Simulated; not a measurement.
{"formula": "SiC", "space_group": "P3m1", "property": "orbital make-up of the electronic states", "method": {"name": "r²SCAN, with Löwdin's projections of the states", "program": "our DFT code", "known_error": "In our tests on 61 crystals, our DFT code and VASP agreed within 0.05 eV on a centre and 1 point on a share nine times in ten, but another choice of orbitals often changes a share by 10 to 60% of itself, and typically moves a centre by 0.1 eV, or by 0.3 for an early metal's d and 0.7 for a metal's p."}, "notes": ["Our DFT code projects the states on free atoms' orbitals, made orthogonal by Löwdin's method, and our own script averages over energy, so counts and shares are approximate.", "A shell's centre is the mean energy of the middle 80% of its filled states, over all its element's atoms, and its marks are the means around their 10% and 90% points. Its count includes its share of the bonds, so a formally empty shell has one too.", "Energies are from the valence-band top, and states are counted down to −17 eV. A shell may have gaps between its marks, so its centre is a mean and needn't be a level. Weight in a distant band can pull a mark far out, and the centre too.", "The shares of the highest filled and the lowest empty state are means over any states that are degenerate with them. Those within 0.3 eV can differ, since a flatter band nearby can outweigh that state.", "The remaining notes are on the crystal's structure and ground state.", "The gap in r²SCAN is typically 20 to 30% too narrow, by our tests."], "caution": "Some of these results are doubtful; see the notes after them.", "structure": {"cell": {"a": 3.078, "c": 47.85}, "sites": [["Si", "1a", 0, 0, 0], ["Si", "1a", 0, 0, 0.1053], ["Si", "1a", 0, 0, 0.2106], ["Si", "1a", 0, 0, 0.3159], ["Si", "1a", 0, 0, 0.5264], ["Si", "1a", 0, 0, 0.6842], ["Si", "1a", 0, 0, 0.8947], ["Si", "1b", "1/3", "2/3", 0.0527], ["Si", "1b", "1/3", "2/3", 0.2632], ["Si", "1b", "1/3", "2/3", 0.4211], ["Si", "1b", "1/3", "2/3", 0.6316], ["Si", "1b", "1/3", "2/3", 0.7368], ["Si", "1b", "1/3", "2/3", 0.8421], ["Si", "1c", "2/3", "1/3", 0.1579], ["Si", "1c", "2/3", "1/3", 0.3684], ["Si", "1c", "2/3", "1/3", 0.4737], ["Si", "1c", "2/3", "1/3", 0.579], ["Si", "1c", "2/3", "1/3", 0.7895], ["Si", "1c", "2/3", "1/3", 0.9474], ["C", "1a", 0, 0, 0.0395], ["C", "1a", 0, 0, 0.1447], ["C", "1a", 0, 0, 0.25], ["C", "1a", 0, 0, 0.3553], ["C", "1a", 0, 0, 0.5659], ["C", "1a", 0, 0, 0.7238], ["C", "1a", 0, 0, 0.9342], ["C", "1b", "1/3", "2/3", 0.0922], ["C", "1b", "1/3", "2/3", 0.3028], ["C", "1b", "1/3", "2/3", 0.4607], ["C", "1b", "1/3", "2/3", 0.671], ["C", "1b", "1/3", "2/3", 0.7763], ["C", "1b", "1/3", "2/3", 0.8816], ["C", "1c", "2/3", "1/3", 0.1975], ["C", "1c", "2/3", "1/3", 0.4079], ["C", "1c", "2/3", "1/3", 0.5132], ["C", "1c", "2/3", "1/3", 0.6185], ["C", "1c", "2/3", "1/3", 0.8291], ["C", "1c", "2/3", "1/3", 0.987]], "relaxed_in": "r²SCAN", "starting_structure": "a measured one from the Crystallography Open Database"}, "values": {"filled_shells": {"Si 3p": {"electrons_per_atom": 2.0, "centre_eV": null, "lower_mark_eV": null, "upper_mark_eV": -1.7}, "C 2p": {"electrons_per_atom": 3.8, "centre_eV": -3.68, "lower_mark_eV": -7.7, "upper_mark_eV": -1.1}}, "shares_within_0.3_eV_of_the_valence_band_top_percent": {"C 2p": 89, "Si 3p": 7, "the rest": 4}, "shares_within_0.3_eV_of_the_conduction_band_bottom_percent": {"Si 3p": 48, "C 2p": 7, "the rest": 45}, "shares_of_the_highest_filled_state_percent": {"C 2p": 92, "Si 3p": 4, "the rest": 4}, "shares_of_the_lowest_empty_state_percent": {"Si 3p": 49, "C 2p": 5, "the rest": 46}}, "ground_state": {"method": "r²SCAN", "program": "our DFT code", "energy_above_hull_meV_per_atom": 0, "magnetic_order": "none"}, "notes_on_the_results": {"notes": ["Part of Si 3p lies far down, among the s bands, which pull its lower mark down to −13.2 eV, and can pull its centre too, which comes out at −6.20 eV, so neither is given as a value.", "The rest of the states lies in shells that aren't named, such as most elements' outer s, or in no orbital, as between the atoms. At the conduction-band bottom it is so large that the named shells are a poor description.", "The remaining notes are on the crystal's structure and ground state.", "Another structure of this formula is level with the crystal within the error of its estimate. The estimate rests on a stored DFT result in VASP's r²SCAN, shifted by a fit to the scale of our DFT code's r²SCAN. Only the shift depends on a structure that a learned potential relaxed."]}, "run_times": {"this_property": ["Our DFT code, r²SCAN single point with density of states (38 atoms, 300 k-points, 1,323-point k-mesh for the density of states): 99 s on 16 vCPUs (AMD EPYC)."]}}